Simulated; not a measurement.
{"property": "binding energies and charge levels of a defect pair", "host": "bixbyite In₂O₃", "formula": "In2O3", "space_group": "Ia-3", "defect": "Ga on a site of In next to an interstitial H", "symbol": "Ga_In–H_i", "method": "The defects' values and the gaps are calculated by DFT, and not measured. The main ones are the hybrid HSE06's, with PBE0's and r²SCAN's beside them where those were obtained. The program is the DFT code, a plane-wave PAW code, at 420 eV, with one mean-value k-point in each supercell. In every functional the cell is held at r²SCAN's lattice, and the host's sites and the distances between them are r²SCAN's. At each charge r²SCAN relaxed many starts in the small cell (sites, bonds made or broken, spins and random moves), and the best of those in the main cell. HSE06 then relaxed the best few at the charges that might be stable, with further starts where a carrier might settle on one atom. PBE0, whose gap is wider, relaxed HSE06's lowest states again. Charged cells have Kumagai and Oba's correction (Phys. Rev. B 89, 195205), by our own code, with the static permittivity. Band edges are the perfect crystal's in the same functional, a hybrid's from a coarse mesh plus r²SCAN's change to a fine one, and they aren't shifted to the measured gap. As a check of the size, r²SCAN's lowest structures were relaxed again in the large cell. There is no spin–orbit coupling, dispersion term or vibrational energy. Each run's spin is collinear and fixed. Open shells with no net spin were tried only on dangling bonds in a covalent crystal, or where some moments had turned over by themselves. Holes on separate anions were mostly tried only with parallel spins, so their net spin is undecided.", "known_error": "Against 60 measured levels of pairs, most of them in Si and none a deep one in an oxide, this method's HSE06 missed by 0.09 eV on average and by at most 0.42, so close levels or spins may be in the wrong order, and 14 of the 60 came out metastable or at or beyond a band's edge. Against 18 measured binding energies HSE06 missed by 0.21 eV on average and by at most 0.74, nearly always binding too strongly. Other functionals' values weren't checked against measurements. Levels in wide-gap oxides and nitrides are probably less sure, since they move with the share of exact exchange. The large cell moved about 95% of r²SCAN's levels and bindings by 0.09 eV or less, though it tends to move a layered host's further. Searching 61 defects again, with three times the random moves, found a lower state in HSE06 for 5 of them, by 0.2 to 0.5 eV, and at 7 of 183 stable charges.", "definitions": "The two parts are nearest neighbours of their kinds of site, and an interstitial lies beside its partner or on an atom beside it. A binding energy is the separate parts' energy less the pair's, so it's positive where they attract. At a fixed charge the parts share it in the cheapest way that their counted states allow, which may leave a hole (h⁺) or an electron (e⁻) to the crystal. At a given Fermi level each has its own stable charge, and electrons come and go at that level. A neutral defect is the lowest of its neutral state and its charged ones with their carriers given to the crystal, at the band's edge or self-trapped. Each charge has the lowest sites, shape and spin that were found for it, so a level may join states on unlike sites. Levels are thermodynamic. Stable charges, structures and unlabelled values are HSE06's. A level at or just beyond an edge is of a localised state, and may lie inside the real gap, above all where HSE06's is too narrow. Another functional's values are for the same charges, from its own valence band, and may lie outside its own gap. They're left out where no such state was obtained in it, or its lowest isn't counted. A state isn't counted if a carrier has over 30% of its weight spread on the far half of the atoms, so shallow, hydrogen-like levels are missing, and such a donor or acceptor shows as charged across the gap. Nor is one in which the host breaks down at an extreme charge, by joining its anions with more holes than the parts bring or by further atoms leaving their sites, though most that have a milder charge's shape do count, as do most pairs with v_O at +2. Such states weren't searched in full. A state's energy is its cell's less the perfect cell's, with its electrons exchanged at the valence band's top and no reservoir for its atoms. Its nearest atoms are in Å from its middle. An atom's moment is the spin in its share of the cell, which can be a neighbour's dangling bond's. A small v is a vacancy.", "band_gap_eV": {"HSE06": 2.6, "PBE0": 3.3, "r2SCAN": 1.66}, "binding_energies": {"at_fixed_charge": [{"reaction": "Ga_In(0) + H_i(+1) → Ga_In–H_i(+1)", "binding_eV": {"HSE06": 0.24, "PBE0": 0.24, "r2SCAN": 0.23, "r2SCAN_in_the_large_cell": 0.21}}], "by_fermi_level_in_HSE06": [{"fermi_level": "the host's own trapped hole's", "reaction": "Ga_In(+1) + H_i(+1) + e⁻ → Ga_In–H_i(+1)", "binding_eV": {"HSE06": 0.11}}, {"fermi_level": "mid-gap", "reaction": "Ga_In(0) + H_i(+1) → Ga_In–H_i(+1)", "binding_eV": {"HSE06": 0.24}}, {"fermi_level": "the conduction band's bottom", "reaction": "Ga_In(0) + H_i(+1) → Ga_In–H_i(+1)", "binding_eV": {"HSE06": 0.24}}], "between_neutral_defects_in_HSE06": {"binding_eV": {"HSE06": 0.24}, "with_their_carriers_in_the_crystal": ["Ga_In–H_i(+1)", "H_i(+1)"]}}, "stable_charges_in_HSE06": [1], "charge_transition_levels": [], "parts_alone": {"Ga_In": {"stable_charges_in_HSE06": [1, 0], "charge_transition_levels": [{"transition": "(+1/0)", "above_valence_band_eV": {"HSE06": 0.24, "PBE0": 0.62}, "below_conduction_band_in_HSE06_eV": 2.36}]}, "H_i": {"stable_charges_in_HSE06": [1], "charge_transition_levels": []}}, "states": [{"method": "HSE06", "charge": 1, "stable_for_fermi_levels_eV": [0.0, 2.6], "net_spin_μB": 0, "structure": "One H lies between the sites, with 1 O at 0.98 Å. One Ga lies on a 6-fold site of In, with 5 O at 1.89 to 2.09 Å. Those two atoms are 3.86 Å apart.", "energy_eV": {"HSE06": 1799.158}, "of_which_Kumagai_Oba_correction_eV": 0.092, "nearest_atoms": ["H 1.26 -0.97 1.10", "Ga -1.26 0.97 -1.10", "O 0.59 -0.57 0.50", "O 2.52 -0.34 2.19", "O -2.08 1.94 -2.49", "O -0.21 -0.19 -2.30", "O 0.12 2.18 -0.30", "O -2.28 -0.56 -0.29", "O -2.53 2.04 0.17", "In 1.43 1.31 1.24", "O 0.22 -2.65 2.63", "O 2.60 -2.65 -0.19", "In -1.19 -1.72 1.20", "In 1.07 -1.73 -1.36", "In 3.98 -1.70 1.24", "In 1.76 -1.70 3.79", "O -0.17 -3.10 -0.13", "In 1.41 -3.89 1.23"], "next_state_found": {"method": "HSE06", "higher_by_eV": {"HSE06": 0.08}, "net_spin_μB": 0, "structure": "One Ga lies on a 6-fold site of In, with 6 O at 1.96 to 2.36 Å and 1 H at 2.16 Å. One H lies between the sites, with 1 O at 0.99 Å. Those two atoms are 2.16 Å apart."}}], "search": {"charges_tried": [-1, 0, 1], "r2SCAN_relaxations_in_the_small_cell": 205, "r2SCAN_relaxations_in_the_main_cell": 15, "HSE06_relaxations": 5}, "host_crystal": {"lattice": "relaxed in r²SCAN", "primitive_cell_Å": ["5.0785 5.0785 5.0785", "5.0785 -5.0785 -5.0785", "-5.0785 5.0785 -5.0785"], "atoms_Å": ["In 0.0000 0.0000 0.0000", "In 0.0000 5.0785 0.0000", "In 0.0000 0.0000 -5.0785", "In 5.0785 0.0000 0.0000", "In -2.1945 5.0785 -2.5393", "In 7.2731 0.0000 -2.5393", "In 2.1945 0.0000 -2.5393", "In 2.8840 5.0785 -2.5393", "In 2.5393 2.8840 0.0000", "In 2.5393 2.1945 -5.0785", "In 7.6178 2.1945 0.0000", "In -2.5393 2.8840 -5.0785", "In 0.0000 2.5393 -7.2731", "In 5.0785 2.5393 2.1945", "In 5.0785 2.5393 -2.8840", "In 0.0000 2.5393 -2.1945", "O 0.9685 1.4232 -3.7361", "O 4.1100 3.6553 -1.3424", "O -0.9685 3.6553 -3.7361", "O 6.0471 1.4232 -1.3424", "O 0.9685 8.7339 -1.3424", "O 4.1100 -3.6553 -3.7361", "O -0.9685 6.5017 -1.3424", "O 6.0471 -1.4232 -3.7361", "O 1.3424 6.0471 -3.6553", "O 3.7361 -0.9685 -1.4232", "O 1.3424 4.1100 -1.4232", "O 3.7361 0.9685 -3.6553", "O 3.7361 6.0471 3.6553", "O 1.3424 -0.9685 -8.7339", "O 3.7361 4.1100 1.4232", "O 1.3424 0.9685 -6.5017", "O 1.4232 6.4210 0.9685", "O 3.6553 -1.3424 -6.0471", "O 3.6553 6.4210 -0.9685", "O 1.4232 -1.3424 -4.1100", "O 3.6553 3.7361 -4.1100", "O 1.4232 1.3424 -0.9685", "O 1.4232 3.7361 -6.0471", "O 3.6553 1.3424 0.9685"], "static_permittivity_in_r2SCAN_xx_yy_zz": [10.5, 10.5, 10.5], "supercells": {"small": {"atoms": 80, "nearest_image_Å": 10.2}, "main": {"atoms": 160, "nearest_image_Å": 14.4, "matrix": [[-1, 1, 0], [-1, -1, -2], [-1, -2, -1]], "k_point": [-0.02, 0.52, -0.25]}, "large": {"atoms": 320, "nearest_image_Å": 17.6}}}, "notes_on_the_results": {"notes_with_values_in_HSE06_unless_they_name_another_method": ["In HSE06 the host traps a hole by itself, 0.11 eV from the band's edge, so a further one that a defect holds no more than 0.05 eV deeper isn't counted."]}, "run_times": ["search of many r²SCAN relaxations, four at a time, in the small cell, 6 runs (80 to 81 atoms): 846 to 1,621 s each on 16 vCPUs (AMD EPYC).", "r²SCAN relaxation, in the main cell, 16 runs: 64 to 238 s each on 8 vCPUs (AMD EPYC).", "HSE06 band edges, in the primitive cell (40 atoms): 15 s on 32 vCPUs (AMD EPYC).", "r²SCAN band edges, in the primitive cell, 2 runs (40 atoms): 7 to 12 s each on 32 vCPUs (AMD EPYC).", "HSE06 relaxation, in the main cell, 6 runs: 6 to 8 s each on one H100.", "r²SCAN relaxation, in the large cell: 54 s on 32 vCPUs (AMD EPYC).", "r²SCAN relaxation, in the large cell: 7 s on one H100.", "PBE0 relaxation, in the main cell, 2 runs: 7 s each on one H100.", "PBE0 band edges, in the primitive cell (40 atoms): 12 s on 32 vCPUs (AMD EPYC)."]}